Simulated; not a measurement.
{"formula": "CsK2ZnH5", "space_group": "I4/mcm", "property": "spin–orbit splittings at the band edges", "method": {"name": "r²SCAN with spin–orbit coupling", "program": "dft", "known_error": "In our tests on 11 semiconductors with no atom heavier than tellurium, r²SCAN's split-off energies were typically 5% under the measured ones (in Carrier and Wei, arXiv:cond-mat/0403409), while its gaps are usually too narrow, and its spin splittings have had only one test against measurement (Sakano et al., arXiv:1205.3005)."}, "notes": ["The bands, and so the gap, were made self-consistent with spin–orbit coupling, with no atom moved.", "The crystal has an inversion, which with time reversal keeps every level twofold, so no band's spins are split.", "Coordinates of k are in the reciprocal axes of the conventional cell.", "The remaining notes are on the crystal's structure and ground state.", "The gap in r²SCAN is typically 20 to 30% too narrow, by our tests."], "values": {"r²SCAN_gap_without_the_coupling_eV": 3.35, "r²SCAN_gap_with_the_coupling_eV": 3.35, "valence_top_at": "Γ", "conduction_bottom_at": "near k = (0.26, 0, 0.01)", "valence_spin_splitting_meV": 0, "valence_spin_splitting_coefficient_α_eV_Å": 0, "conduction_spin_splitting_meV": 0, "conduction_spin_splitting_coefficient_α_eV_Å": 0}, "structure": {"cell": {"a": 7.695, "c": 11.66}, "sites": [["Cs", "4a", 0, 0, 0.25], ["K", "8h", 0.1782, 0.6782, 0], ["Zn", "4b", 0, 0.5, 0.25], ["H", "4c", 0, 0, 0], ["H", "16l", 0.1202, 0.6202, 0.3371]], "relaxed_in": "r²SCAN", "starting_structure": "a calculated one from the Alexandria database"}, "ground_state": {"method": "r²SCAN", "program": "dft", "energy_above_hull_meV_per_atom": 14, "magnetic_order": "none"}, "notes_on_the_results": {"notes": ["Without the coupling, neither edge is a threefold level that lies clear of the other bands, so no split-off energy is given."]}, "run_times": {"this_property": ["r²SCAN+SOC single point with band energies (18 atoms, 3×3×3 k-mesh, with a search for the band edges over many further k-points): 10 s on 16 vCPUs (Intel Xeon)."]}}